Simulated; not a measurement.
{"formula": "Ag2CdGeO4", "space_group": "I-4", "property": "electronic permittivity and Born charges", "method": {"name": "HSE06 perturbation theory, with the ions held, on the structure from r²SCAN", "program": "dft", "known_error": "In our tests of HSE06 on 19 crystals without moments, the electronic permittivity was typically 2% from the measured one, and at worst 35% too low."}, "notes": ["HSE06, or a U, can also open a gap in a crystal that is really a metal, and an insulator's response then doesn't apply to it.", "The indices and the reflectance, at normal incidence, hold well below the gap and above the vibrations, and the polarisability is by Clausius and Mossotti's relation. A single permittivity is a mean over directions, and the single index and the reflectance follow from the mean electronic permittivity. The principal indices are listed lowest first, and the birefringence is their spread.", "Tensors have x along a and y in the plane of a and b, and a Born tensor is that of the atom at its site's listed position, with a row for each direction of the field. An element's sites are numbered in the structure's order.", "The structure's stability wasn't tested in HSE06.", "The remaining notes are on the crystal's structure and ground state.", "r²SCAN puts Cu's and Ag's filled d levels too high, so such a compound's gap is typically 0.8 to 1.5 eV too narrow, and can close."], "caution": "Some of these results are doubtful; see the notes after them.", "values": {"electronic_permittivity": 4.38, "refractive_index": 2.09, "principal_refractive_indices": [2.058, 2.111, 2.111], "birefringence": 0.053, "reflectance_below_the_gap": 0.125, "electronic_polarisability_Å3_per_formula_unit": 14.1, "electronic_permittivity_tensor": [[4.46, 0, 0], [0, 4.46, 0], [0, 0, 4.23]], "born_charges_e": [{"site": "Ag1", "mean": 1.29, "tensor": [[1.68, 0.1, 0], [-0.1, 1.68, 0], [0, 0, 0.5]]}, {"site": "Ag2", "mean": 1.38, "tensor": [[1.17, 0.01, 0], [-0.01, 1.17, 0], [0, 0, 1.79]]}, {"site": "Cd", "mean": 2.43, "tensor": [[2.69, -0.13, 0], [0.13, 2.69, 0], [0, 0, 1.91]]}, {"site": "Ge", "mean": 3.18, "tensor": [[3.0, 0.11, 0], [-0.11, 3.0, 0], [0, 0, 3.52]]}, {"site": "O", "mean": -2.07, "tensor": [[-2.01, 0.1, 0.18], [0.14, -2.27, -0.28], [0.23, -0.27, -1.93]]}]}, "structure": {"cell": {"a": 5.94, "c": 6.317}, "sites": [["Ag", "2a", 0, 0, 0], ["Ag", "2c", 0, 0.5, 0.25], ["Cd", "2b", 0, 0, 0.5], ["Ge", "2d", 0, 0.5, 0.75], ["O", "8g", 0.1602, 0.3208, 0.5863]], "relaxed_in": "r²SCAN", "starting_structure": "a calculated one from the Alexandria database"}, "ground_state": {"method": "r²SCAN", "program": "dft", "energy_above_hull_meV_per_atom": 72, "magnetic_order": "none"}, "notes_on_the_results": {"notes": ["The crystal has no gap in r²SCAN, and a separate run found one of 0.84 eV in HSE06.", "Where the gap without exact exchange is narrow or closed, as it is here, HSE06's electronic permittivity can be far off."]}, "run_times": {"this_property": ["HSE06 single point (8 atoms, 4×4×4 k-mesh): 15 s on 16 vCPUs (AMD EPYC).", "HSE06 DFPT permittivity and Born charges with their ground state (8 atoms, 4×4×4 k-mesh, 6×6×6 k-mesh for the field's response in a reduced basis, 8×8×8 k-mesh for the sum of the electric susceptibility, 3×3×3 k-mesh for the exact exchange in that response): 11 min on 16 vCPUs (AMD EPYC).", "Together these used 3.0 vCPU-hours."]}}